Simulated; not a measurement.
{"formula": "SnGeMoO6", "space_group": "P4_2nm", "property": "orbital make-up of the electronic states", "method": {"name": "r²SCAN, with Löwdin's projections of the states", "program": "our DFT code", "known_error": "In our tests on 61 crystals, our DFT code and VASP agreed within 0.05 eV on a centre and 1 point on a share nine times in ten, but another choice of orbitals often changes a share by 10 to 60% of itself, and typically moves a centre by 0.1 eV, or by 0.3 for an early metal's d and 0.7 for a metal's p."}, "notes": ["Our DFT code projects the states on free atoms' orbitals, made orthogonal by Löwdin's method, and our own script averages over energy, so counts and shares are approximate.", "A shell's centre is the mean energy of the middle 80% of its filled states, over all its element's atoms, and its marks are the means around their 10% and 90% points. Its count includes its share of the bonds, so a formally empty shell has one too.", "What a shell has below the lowest energy that is counted, as in the 2s bands of N, O and F, is left out, so its count can be short.", "Energies are from the valence-band top, and states are counted down to −12 eV, or −17 for Sn 5s and Ge 4s. A shell may have gaps between its marks, so its centre is a mean and needn't be a level. Weight in a distant band can pull a mark far out, and the centre too.", "The shares of the highest filled and the lowest empty state are means over any states that are degenerate with them. Those within 0.3 eV can differ, since a flatter band nearby can outweigh that state.", "The rest of the states lies in shells that aren't named, such as most elements' outer s, or in no orbital, as between the atoms. Most metals' empty p shells aren't projected on, so their neighbours' counts and shares take in part of that weight.", "These states are calculated without spin–orbit coupling, which would split Sn 5p.", "The remaining notes are on the crystal's structure and ground state.", "r²SCAN can choose the wrong magnetic order, or give one to a crystal that really has none."], "caution": "The crystal's structure or ground state is in some doubt; see the notes after the results.", "values": {"filled_shells": {"Sn 5s": {"electrons_per_atom": 0.6, "centre_eV": -8.79, "lower_mark_eV": -10.6, "upper_mark_eV": -4.3}, "Sn 5p": {"electrons_per_atom": 0.9, "centre_eV": -6.49, "lower_mark_eV": -8.4, "upper_mark_eV": -4.2}, "Ge 4s": {"electrons_per_atom": 0.6, "centre_eV": -9.92, "lower_mark_eV": -10.8, "upper_mark_eV": -5.6}, "Ge 4p": {"electrons_per_atom": 0.9, "centre_eV": -6.99, "lower_mark_eV": -8.5, "upper_mark_eV": -4.7}, "Mo 4d": {"electrons_per_atom": 3.8, "centre_eV": -3.99, "lower_mark_eV": -7.9, "upper_mark_eV": -0.2}, "O 2p": {"electrons_per_atom": 5.0, "centre_eV": -5.01, "lower_mark_eV": -8.3, "upper_mark_eV": -3.0}}, "shares_within_0.3_eV_of_the_valence_band_top_percent": {"Mo 4d": 64, "O 2p": 29, "Ge 4p": 1, "Sn 5p": 1, "Sn 5s": 1, "Ge 4s": 1, "the rest": 2}, "shares_within_0.3_eV_of_the_conduction_band_bottom_percent": {"Mo 4d": 68, "O 2p": 27, "Sn 5p": 1, "Ge 4p": 1, "the rest": 3}, "shares_of_the_highest_filled_state_percent": {"Mo 4d": 63, "O 2p": 32, "Sn 5p": 1, "Sn 5s": 1, "Ge 4p": 1, "Ge 4s": 1, "the rest": 2}, "shares_of_the_lowest_empty_state_percent": {"Mo 4d": 70, "O 2p": 23, "Sn 5p": 1, "Ge 4p": 1, "Sn 5s": 1, "the rest": 3}}, "structure": {"cell": {"a": 4.611, "c": 9.27}, "sites": [["Sn", "2a", 0, 0, 0], ["Ge", "2a", 0, 0, 0.3343], ["Mo", "2a", 0, 0, 0.6681], ["O", "4c", 0.1869, 0.1869, 0.4921], ["O", "4c", 0.1931, 0.1931, 0.177], ["O", "4c", 0.2079, 0.2079, 0.832]], "relaxed_in": "r²SCAN", "starting_structure": "a calculated one from the Alexandria database"}, "ground_state": {"method": "r²SCAN", "program": "our DFT code", "energy_above_hull_meV_per_atom": 84, "magnetic_order": "antiferromagnetic"}, "notes_on_the_results": {"notes": ["The remaining notes are on the crystal's structure and ground state.", "In its magnetic order, a distortion strains the crystal by up to 0.6% and shifts atoms by up to 0.02 Å, which is averaged out in the structure that is given.", "Without a U, the gap in r²SCAN of a compound with moments on an open d shell can be several times too narrow."]}, "run_times": {"this_property": ["Our DFT code, r²SCAN single point with density of states (36 atoms, 112 k-points, 432-point k-mesh for the density of states, spin-polarised): 3.8 min on 16 vCPUs (AMD EPYC)."]}}